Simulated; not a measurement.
{"formula": "Pd9ZnSb2", "space_group": "P4/mmm", "property": "optical response and colour of a metal", "method": {"name": "r²SCAN", "program": "dft", "known_error": "In our tests on 21 metals, its reflectance near 633 nm missed the measured one by 4 percentage points in the median, but by 19 to 28 in copper, TiN and AuAl₂, and in an earlier test by 38 in VN."}, "notes": ["The spectrum is that of independent particles, without local fields or spin–orbit coupling. The free electrons' damping isn't calculated, but taken as 0.1 eV. The transitions between bands are smeared by 0.1 eV, and their lifetimes, which would smooth peaks and dips, are left out.", "A reflectance is a flat surface's at normal incidence, and the colour is that of its mirror reflection in daylight. They and ε are means over polarisations. The film is free-standing and has that mean ε, and the sunlight is AM1.5G. The sphere is far smaller than the wavelength, and a value for a range is a mean over photon energy.", "The lowest plasmon is taken as the first energy at which ε₁ rises through zero with an ε₂ under 2, or under 5 if that zero is sharp."], "values": {"unscreened_plasma_energy_of_free_electrons_eV": 2.07, "polarisation_of_plasmon_and_onset": "none, as they are those of the mean ε", "lowest_plasmon_eV": null, "interband_onset_eV": null, "reflectance_percent": {"450 nm": 65, "550 nm": 65, "633 nm": 64, "650 nm": 64}, "permittivity_at_633_nm": {"ε1": -5.2, "ε2": 33}, "interband_ε2": {"0.5 eV": 51, "0.75 eV": 54, "1 eV": 56, "1.25 eV": 55, "1.5 eV": 43, "2 eV": 32, "3 eV": 13, "5 eV": 6.0}, "plasmonic_quality_−ε1/ε2_at_633_nm": 0.16, "colour_CIELAB": {"L*": 84, "a*": -2, "b*": 0, "C*": 2}, "sunlight_absorbed_by_an_opaque_piece_percent": 35, "daylight_through_a_10_nm_film_percent": 14, "width_of_hyperbolic_range_eV": 0.0, "absorption_of_a_small_sphere_in_water_um2_per_um3": {"400 to 700 nm": 12, "700 to 1350 nm": 3.0}, "mean_interband_ε2_from_800_to_2500_nm": 52}, "structure": {"cell": {"a": 3.985, "c": 11.828}, "sites": [["Pd", "1a", 0, 0, 0], ["Pd", "2e", 0, 0.5, 0.5], ["Pd", "2g", 0, 0, 0.3337], ["Pd", "4i", 0, 0.5, 0.1602], ["Zn", "1c", 0.5, 0.5, 0], ["Sb", "2h", 0.5, 0.5, 0.3213]], "relaxed_in": "r²SCAN", "starting_structure": "a calculated one from the Alexandria database"}, "ground_state": {"method": "r²SCAN", "program": "dft", "energy_above_hull_meV_per_atom": 25, "magnetic_order": "none"}, "notes_on_the_results": {"notes": ["The mean ε₁ first rises through zero at 0.21 eV, but with an ε₂ of 93 that is too damped to count as a plasmon. The mean ε has no plasmon up to 24 eV.", "Up to 8 eV, the mean ε₂ of the transitions between bands has a local peak of 56 at 1.1 eV. It is already over 1 at 0.3 eV, the lowest energy that is looked at, so no onset is given.", "The absorption of a small sphere of it in water has no strong, clear peak between 0.5 and 5 eV, but rises to 76 μm² per μm³ by 5 eV. The sphere's plasmon needs ε₁ near −3.5 and a small ε₂.", "From 1.43 eV to 1.76 eV, ε₁ is negative for one polarisation and positive for another, and that is the widest of several such stretches. But to count as hyperbolic it has to be larger in size than ε₂ in both, and no such range is 0.05 eV wide. Within that stretch it comes nearest at 1.63 eV, where ε is −2.0 + 40i across c and 2.0 + 39i along c."]}, "run_times": {"this_property": ["r²SCAN single point with independent-particle optics (12 atoms, 324 k-points, 162-point k-mesh for the optics, 205 bands, k·p interpolation between the k-points): 3.1 min on 4 vCPUs (AMD EPYC)."]}}